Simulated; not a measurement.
{"formula": "Zn2Sn3O8", "space_group": "C2/m", "property": "relaxed structure and formation energy", "method": {"name": "r²SCAN", "program": "dft", "known_error": "On oxides and halides in our tests, it missed measured formation enthalpies by 0.07 eV per atom and volumes by 1% on average. Its competing phases and elements may have used any of our builds. Put on one zero, their energies agreed within 0.13 meV per atom in nine of ten, but about one magnetic run in fifty ended in another state."}, "notes": ["A learned potential took the relaxation's first steps, and DFT finished it. No distortion of lower symmetry was looked for, except any that an order of spins or orbitals brings, so the crystal may be unstable against one.", "The values with spin–orbit coupling rest on a further run, with no atom moved. All the others leave it out.", "The hull is built from a list of measured and predicted phases of these elements, in the same method. Most of those were relaxed by a learned potential and then loosely by DFT, which in a few left the potential's cell as it was.", "A label such as Sn1 counts that element's sites, in the structure's order.", "The formation energy is relative to hcp Zn, grey Sn and O₂ molecules.", "The relaxed crystal is itself among the listed phases, one from the Materials Project.", "The gap of an oxide of Zn, Cd, In or tetravalent Sn in r²SCAN is often half the real one."], "caution": "Some of these results are doubtful; see the notes after them.", "structure": {"cell": {"a": 9.862, "b": 6.132, "c": 5.394, "beta": 99.88}, "sites": [["Zn", "4i", 0.3022, 0, 0.9284], ["Sn", "2a", 0, 0, 0], ["Sn", "4h", 0, 0.2563, 0.5], ["O", "4i", 0.1047, 0, 0.3614], ["O", "4i", 0.393, 0, 0.6316], ["O", "8j", 0.124, 0.2289, 0.8607]], "relaxed_in": "r²SCAN", "before_relaxation": {"source": "a calculated one from the Alexandria database", "space_group": "C2/m", "cell": {"a": 10.067, "b": 6.212, "c": 5.472, "beta": 100.19}, "sites": [["Zn", "4i", 0.3014, 0, 0.9252], ["Sn", "2a", 0, 0, 0], ["Sn", "4h", 0, 0.2565, 0.5], ["O", "4i", 0.1042, 0, 0.3625], ["O", "4i", 0.393, 0, 0.6293], ["O", "8j", 0.1245, 0.2282, 0.8626]]}}, "values": {"formation_energy_eV_per_atom": -1.691, "energy_above_hull_meV_per_atom": 107, "cohesive_energy_eV_per_atom": 4.42, "band_gap_eV": 2.11, "gap_is_direct": true, "least_direct_gap_eV": 2.11, "density_g_per_cm3": 6.35, "volume_Å3_per_atom": 12.36, "magnetic_order": "none", "formation_energy_with_spin_orbit_eV_per_atom": -1.685, "band_gap_with_spin_orbit_eV": 2.12, "least_direct_gap_with_spin_orbit_eV": 2.12, "dimensions_of_bonding": 3, "is_polar": false, "nearest_neighbours_Å": {"Zn–O": 1.96, "Sn–O": 2.03}, "neighbours": {"Zn": "5 O (1 at 1.96, 2 at 2.07 and 2 at 2.23 Å) [distorted ZnO₅ square pyramid]", "Sn1": "6 O (2 at 2.04 and 4 at 2.08 Å) [SnO₆ octahedron, angles 84 to 96°]", "Sn2": "6 O (2 at 2.03, 2 at 2.09 and 2 at 2.12 Å) [SnO₆ octahedron, angles 82 to 97°]", "O1": "3 Sn (1 at 2.04 and 2 at 2.09 Å)", "O2": "1 Zn at 1.96 Å and 2 Sn at 2.03 Å", "O3": "2 Zn at 2.07 and 2.23 Å and 2 Sn at 2.08 and 2.12 Å"}, "shortest_distances_of_other_pairs_Å": {"Sn–Sn": 2.99, "Zn–Sn": 3.07, "Zn–Zn": 3.37}, "lowest_mixture_of_other_formulas": [{"formula": "SnO2", "space_group": "P4_2/mnm", "share_of_atoms": 0.692, "formation_energy_eV_per_atom": -1.869, "structure_is_from": "the Materials Project"}, {"formula": "ZnO", "space_group": "P6_3mc", "share_of_atoms": 0.308, "formation_energy_eV_per_atom": -1.636, "structure_is_from": "the Materials Project"}], "energy_above_that_mixture_meV_per_atom": 107}, "notes_on_the_results": {"notes": ["In a separate calculation of its elastic constants at 0 K, a strain lowered the structure's energy, so it came out mechanically unstable. These values are for it undistorted.", "Through its 5 O, Zn shares edges with 2 Zn and 1 Sn, and corners with 8 Sn. Through its 6 O, Sn1 shares edges with 2 Zn and 4 Sn, and corners with 4 Zn. Through its 6 O, Sn2 shares edges with 4 Sn, and corners with 6 Zn.", "Another structure of this formula, one from the Materials Project in space group P6_3mc, lies 23 meV per atom below the crystal. That structure has a formation energy of −1.713 eV per atom and 12.1 Å³ per atom, and is listed with 26 atoms in its primitive cell. On its own mesh of k-points, that structure's gap is 2.1 eV in r²SCAN.", "No moments survive from a start with parallel spins.", "The band gap is direct, at Γ."]}, "run_times": {"relaxation_and_ground_state": ["The learned potential PET-MAD, first guess at the structure, which DFT may not use (13 atoms): 15 s on 4 vCPUs (AMD EPYC).", "r²SCAN single point, 3 runs (13 atoms): from 12 s (48 k-points) to 18 s (240 k-points) on 4 vCPUs (AMD EPYC), summing to 48 s.", "r²SCAN relaxation (13 atoms, 60 k-points, 5 steps): 15 s on 4 vCPUs (AMD EPYC).", "r²SCAN single point with band energies (13 atoms, 72 k-points, bands at 144 k-points): 11 s on 16 vCPUs (AMD EPYC).", "r²SCAN single point with band energies (13 atoms, 72 k-points, bands at 6 k-points): 10 s on 4 vCPUs (AMD EPYC).", "r²SCAN+SOC single point with band energies (13 atoms, 48 k-points, bands at 11 k-points): 9 s on 16 vCPUs (AMD EPYC).", "Together these used 11 vCPU-minutes."]}}